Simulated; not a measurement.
{"formula": "Mg3Pt4B3", "space_group": "I-43d", "property": "relaxed structure and formation energy", "method": {"name": "r²SCAN", "program": "our DFT code", "known_error": "On alloys and other crystals with few anions or none in our tests, it missed measured formation enthalpies by 0.05 eV per atom and volumes by 1.5% on average. Its competing phases and elements may have used any of our builds. Put on one zero, their energies agreed within 0.13 meV per atom in nine of ten, but about one magnetic run in fifty ended in another state."}, "notes": ["A learned potential took the relaxation's first steps, and DFT finished it. No distortion of lower symmetry was looked for, except any that an order of spins or orbitals brings, so the crystal may be unstable against one.", "The values with spin–orbit coupling rest on a further run, with no atom moved. All the others leave it out. In our tests on six compounds, our DFT code and VASP differed by 0.01 eV per atom on average in the coupling's effect on the formation energy.", "The hull is built from a list of measured and predicted phases of these elements, in the same method. Most of those were relaxed by a learned potential and then loosely by DFT, which in a few left the potential's cell as it was.", "In our tests the cohesive energies of 22 transition metals missed by 0.4 eV per atom on average, and a compound carries its elements' errors in proportion.", "The states at the Fermi level are averaged over about 0.1 eV.", "The formation energy is relative to hcp Mg, fcc Pt and α-rhombohedral B.", "Our list of phases has no other structure of this formula, so none was compared."], "structure": {"cell": {"a": 8.017}, "sites": [["Mg", "12a", 0.375, 0, 0.25], ["Pt", "16c", 0.0779, 0.0779, 0.0779], ["B", "12b", 0.875, 0, 0.25]], "relaxed_in": "r²SCAN", "before_relaxation": {"source": "a calculated one from the Open Quantum Materials Database", "space_group": "I-43d", "cell": {"a": 8.052}, "sites": [["Mg", "12a", 0.375, 0, 0.25], ["Pt", "16c", 0.0777, 0.0777, 0.0777], ["B", "12b", 0.875, 0, 0.25]]}}, "values": {"formation_energy_eV_per_atom": -0.57, "energy_above_hull_meV_per_atom": 48, "cohesive_energy_eV_per_atom": 5.21, "band_gap_eV": 0.0, "states_at_fermi_level_per_eV_per_atom": 0.12, "unenhanced_sommerfeld_coefficient_mJ_per_K2_per_mol_of_atoms": 0.28, "density_g_per_cm3": 11.42, "volume_Å3_per_atom": 12.88, "magnetic_order": "none", "formation_energy_with_spin_orbit_eV_per_atom": -0.547, "band_gap_with_spin_orbit_eV": 0.0, "states_at_fermi_level_with_spin_orbit_per_eV_per_atom": 0.13, "dimensions_of_bonding": 3, "is_polar": false, "nearest_neighbours_Å": {"Pt–B": 2.22, "Mg–B": 2.45}, "neighbours": {"Mg": "4 B at 2.45 Å and 8 Pt (4 at 2.73 and 4 at 2.82 Å)", "Pt": "3 B at 2.22 Å and 6 Mg (3 at 2.73 and 3 at 2.82 Å)", "B": "4 Pt at 2.22 Å and 4 Mg at 2.45 Å [BPt₄Mg₄ triangular dodecahedron]"}, "shortest_distances_of_other_pairs_Å": {"Pt–Pt": 3.03, "Mg–Mg": 3.75}, "lowest_mixture_of_other_formulas": [{"formula": "MgPt", "space_group": "P4/mmm", "share_of_atoms": 0.386, "formation_energy_eV_per_atom": -0.912, "structure_is_by_analogy": true}, {"formula": "Mg2Pt6B", "space_group": "Fm-3m", "share_of_atoms": 0.31, "formation_energy_eV_per_atom": -0.702, "structure_is_from": "Alexandria"}, {"formula": "MgB7", "space_group": "Imma", "share_of_atoms": 0.303, "formation_energy_eV_per_atom": -0.16, "structure_is_from": "the Materials Project"}], "energy_above_that_mixture_meV_per_atom": 48}, "notes_on_the_results": {"notes": ["No lower state came from starting with parallel spins."]}, "run_times": {"relaxation_and_ground_state": ["The learned potential PET-MAD, first guess at the structure, which DFT may not use (20 atoms): 10 s on 4 vCPUs (Intel Xeon).", "Our DFT code, r²SCAN single point, 5 runs (20 atoms): from 9 s (5×5×5 k-mesh, light settings) to 31 s (7×7×7 k-mesh) on 4 vCPUs, summing to 94 s.", "Our DFT code, r²SCAN relaxation (20 atoms, 6×6×6 k-mesh, 5 steps): 16 s on 16 vCPUs (Intel Xeon).", "Our DFT code, r²SCAN single point with band energies (20 atoms, 6×6×6 k-mesh, bands at 50 k-points): 24 s on 16 vCPUs (Intel Xeon).", "Our DFT code, r²SCAN single point with density of states (20 atoms, 5×5×5 k-mesh, 10×10×10 k-mesh for the density of states): 23 s on 16 vCPUs (Intel Xeon).", "Our DFT code, r²SCAN+SOC single point with density of states (20 atoms, 5×5×5 k-mesh, 10×10×10 k-mesh for the density of states): 50 s on 16 vCPUs (Intel Xeon).", "Together these used 37 vCPU-minutes."]}}